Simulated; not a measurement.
{"material": "Y₂C on 4H-SiC(000-1)", "family": "contacts to silicon carbide", "design": {"semiconductor": "4H-SiC", "face": "(000-1)", "contact": "Y2C"}, "name": "Y₂C on 4H-SiC(000-1)", "semiconductor": "4H-SiC", "semiconductor_face": "(000-1)", "contact": "Y2C", "contact_structure": "relaxed from COD 1531888", "contact_space_group": "R-3m", "spin": "none, so any magnetic order is left out", "terminating_element": null, "segregated_element": null, "method": "Periodic cells of alternating semiconductor and contact, each with two interfaces and its own orientation of the contact, which takes the strain. The learned potential PET-MAD chose each cell's endings and arrangement. Our DFT code then relaxed all but the semiconductor's middle in r²SCAN (PAW, 480 eV). A barrier joins r²SCAN's Fermi level to the bulk's HSE06 band edges through the electrostatic potential in that middle, with spin–orbit coupling in the valence edge. It is the named face's, and the interface energy is the mean of that face's and the opposite one's. The interface energy is against the bulk semiconductor and the strained contact, whose strain energy is the learned potential's, at the chemical potentials given, which are in the middle of any range that is left free, and against the pure element for any added atoms. That with no reservoir has each cell at the potentials that favour it least, of those that the two crystals allow. A relaxation has settled once its forces are under 0.12 eV/Å and the next step promises under 0.03 eV, or once they are under 0.35 eV/Å and two steps have gained under 0.03 eV.", "check_against_measurements": {"summary": "This method failed its comparison with measurements on such contacts. Against 8 published barriers of cleanly laid or reacted contacts on bare 6H-SiC, it was 0.39 eV off (root mean square), and 0.18 eV too high on average. Seven more, on oxygen-covered 3C-SiC, were 0.71 eV too low. Over all 15, the difference between two contacts was 0.51 eV off, which is worse than the 0.41 eV of predicting none, and had the right sign in only 12 of 23 pairs that differ by 0.2 eV or more. Most compounds, and interface energies, are unchecked. The calculated gaps are 0.11 to 0.14 eV under the measured ones in Hara's thesis (Kyoto University). So these values are this method's, and aren't known to be a real contact's.", "properties": {}}, "notes": ["with one cell, the barrier is that of the arrangement found, and another search could give a different one", "on this polar face the barrier is rough, as the potential's slope in the semiconductor's middle is followed in a straight line to the face", "every interface is clean and at 0 K; the search lets the outer 3 to 4 Å of each crystal mix, which for a reactive metal can take up most or all of the contact, as that may be only 11 Å thick", "the search is short and can miss the lowest arrangement, and the barriers have no image lowering or band bending", "the k-mesh is shifted to leave out the zone's centre, so states at a band's very edge aren't sampled; a negative barrier means that the Fermi level lies in the band, and its size is rough", "VASP supplied the band edges' small steps from the k-mesh to the true extrema, and the spin–orbit shift", "the search could add or remove outer atoms, so the element that meets the contact needn't be the one that usually ends this face"], "electron_barrier_eV": 2.48, "hole_barrier_eV": 0.66, "hse06_band_gap_eV": 3.14, "interface_energy_J_per_m2": 0.84, "interface_energy_with_no_reservoir_J_per_m2": 0.84, "values_are": "means over the cells", "cells_without_a_result": 0, "barrier_standard_error_eV": 0.27, "barrier_standard_error_is": "from the 0.27 eV by which such a contact's cells usually scatter", "chemical_potentials_against_the_elements_eV": {"Si": -0.36, "C": -0.36, "Y": -0.53}, "cells": [{"contact_face": "(0001)", "contact_strains_percent": [-1.8, -1.8], "area_angstrom2": 32.8, "formula": "C41Si32Y18", "electron_barrier_eV": 2.48, "hole_barrier_eV": 0.66, "interface_energy_J_per_m2": 0.84, "rough_electron_barrier_at_the_opposite_face_eV": 1.92, "k_mesh": [6, 6, 1], "largest_force_eV_per_angstrom": 0.075, "relaxation_settled": true, "thickest_mixed_layer_angstrom": 0.0, "contact_atoms": 27, "contact_atoms_over_3.6_angstrom_from_the_semiconductors": 21, "structure_from_the_learned_potential": {"lattice_angstrom": [[6.152, 0.0, 0.0], [3.076, 5.327, 0.0], [-4.655, -2.636, 38.544]], "species": ["Y", "Y", "Y", "C", "C", "C", "Y", "Y", "Y", "Si", "Si", "C", "C", "C", "Si", "C", "Si", "Si", "Si", "Si", "Si", "C", "C", "C", "C", "Si", "Si", "Si", "Si", "C", "C", "C", "C", "Si", "Si", "Si", "Si", "C", "C", "C", "C", "Si", "Si", "Si", "Si", "C", "C", "C", "C", "Si", "Si", "Si", "Si", "C", "C", "C", "C", "Si", "Si", "Si", "Si", "C", "C", "C", "C", "Si", "Si", "Si", "Si", "C", "C", "C", "C", "Y", "Y", "Y", "C", "C", "C", "Y", "Y", "Y", "Y", "Y", "Y", "C", "C", "C", "Y", "Y", "Y"], "cartesian_positions_angstrom": [[6.162, 3.562, -13.355], [3.086, 5.338, -13.347], [3.087, 1.786, -13.34], [1.041, 1.779, -12.033], [7.189, 5.349, -12.033], [4.098, 3.561, -12.032], [5.15, 5.284, -10.623], [2.002, 3.58, -10.62], [5.178, 1.825, -10.621], [6.15, 3.556, -7.951], [1.511, 0.97, -7.884], [7.716, 4.388, -7.271], [3.074, 1.779, -7.21], [4.648, 4.496, -7.269], [3.157, 3.538, -7.881], [6.088, 1.784, -7.271], [4.557, 0.83, -7.886], [3.075, 1.777, -5.334], [4.625, 4.457, -5.36], [6.132, 1.78, -5.36], [7.698, 4.424, -5.36], [4.61, 0.878, -4.723], [6.152, 3.554, -4.727], [1.527, 0.898, -4.723], [3.088, 3.557, -4.724], [4.614, 0.888, -2.832], [6.152, 3.552, -2.832], [1.538, 0.888, -2.832], [3.076, 3.552, -2.832], [0.0, 0.0, -2.209], [7.69, 2.664, -2.209], [6.152, 5.327, -2.209], [4.614, 2.664, -2.209], [0.0, 0.0, -0.315], [7.69, 2.664, -0.315], [6.152, 5.327, -0.315], [4.614, 2.664, -0.315], [4.614, 0.888, 0.315], [6.152, 3.552, 0.315], [1.538, 0.888, 0.315], [3.076, 3.552, 0.315], [4.614, 0.888, 2.203], [6.152, 3.552, 2.203], [1.538, 0.888, 2.203], [3.076, 3.552, 2.203], [3.076, 1.776, 2.826], [4.614, 4.44, 2.826], [6.152, 1.776, 2.826], [7.69, 4.44, 2.826], [3.077, 1.777, 4.727], [4.614, 4.437, 4.727], [6.15, 1.776, 4.727], [7.689, 4.439, 4.729], [4.612, 0.886, 5.355], [6.152, 3.55, 5.356], [1.538, 0.887, 5.346], [3.076, 3.552, 5.356], [1.538, 0.885, 7.24], [4.612, 0.89, 7.258], [3.08, 3.548, 7.258], [6.148, 3.545, 7.258], [4.614, 2.661, 7.863], [6.156, 0.005, 7.859], [3.066, -0.002, 7.859], [1.542, 2.652, 7.86], [3.082, 5.316, 9.772], [7.677, 2.659, 9.774], [3.081, 0.008, 9.773], [4.613, 2.661, 9.79], [6.161, 3.532, 10.366], [4.594, 0.884, 10.371], [3.084, 3.566, 10.366], [1.538, 0.884, 10.506], [2.574, 2.582, 12.505], [5.591, 4.479, 12.509], [5.723, 0.916, 12.505], [6.669, 2.675, 13.953], [3.618, 0.883, 13.956], [3.592, 4.419, 13.954], [7.705, 4.433, 15.223], [4.629, 2.657, 15.235], [1.552, 0.882, 15.241], [6.657, 2.681, 18.835], [3.581, 4.458, 18.835], [3.58, 0.906, 18.835], [7.679, 4.459, 20.205], [1.528, 0.908, 20.205], [4.604, 2.684, 20.206], [5.632, 0.906, 21.57], [2.555, 2.682, 21.57], [5.631, 4.458, 21.57]]}, "structure_relaxed_in_r2scan": {"lattice_angstrom": [[6.152, 0.0, 0.0], [3.076, 5.327, 0.0], [-4.655, -2.631, 38.287]], "species": ["Y", "Y", "Y", "C", "C", "C", "Y", "Y", "Y", "Si", "Si", "C", "C", "C", "Si", "C", "Si", "Si", "Si", "Si", "Si", "C", "C", "C", "C", "Si", "Si", "Si", "Si", "C", "C", "C", "C", "Si", "Si", "Si", "Si", "C", "C", "C", "C", "Si", "Si", "Si", "Si", "C", "C", "C", "C", "Si", "Si", "Si", "Si", "C", "C", "C", "C", "Si", "Si", "Si", "Si", "C", "C", "C", "C", "Si", "Si", "Si", "Si", "C", "C", "C", "C", "Y", "Y", "Y", "C", "C", "C", "Y", "Y", "Y", "Y", "Y", "Y", "C", "C", "C", "Y", "Y", "Y"], "cartesian_positions_angstrom": [[6.16, 3.558, -13.267], [3.085, 5.335, -13.273], [3.084, 1.784, -13.262], [1.047, 1.758, -12.004], [7.201, 5.36, -12.007], [4.081, 3.561, -12.006], [5.157, 5.245, -10.536], [1.968, 3.586, -10.534], [5.201, 1.847, -10.533], [6.152, 3.552, -7.967], [1.49, 0.985, -7.9], [7.723, 4.367, -7.275], [3.076, 1.774, -7.231], [4.661, 4.502, -7.274], [3.186, 3.543, -7.898], [6.074, 1.785, -7.275], [4.553, 0.797, -7.9], [3.076, 1.775, -5.343], [4.633, 4.464, -5.362], [6.12, 1.78, -5.363], [7.701, 4.41, -5.363], [4.606, 0.868, -4.729], [6.152, 3.551, -4.73], [1.524, 0.904, -4.729], [3.097, 3.554, -4.729], [4.614, 0.888, -2.832], [6.152, 3.552, -2.832], [1.538, 0.888, -2.832], [3.076, 3.552, -2.832], [0.0, 0.0, -2.209], [7.69, 2.664, -2.209], [6.152, 5.327, -2.209], [4.614, 2.664, -2.209], [0.0, 0.0, -0.315], [7.69, 2.664, -0.315], [6.152, 5.327, -0.315], [4.614, 2.664, -0.315], [4.614, 0.888, 0.315], [6.152, 3.552, 0.315], [1.538, 0.888, 0.315], [3.076, 3.552, 0.315], [4.614, 0.888, 2.203], [6.152, 3.552, 2.203], [1.538, 0.888, 2.203], [3.076, 3.552, 2.203], [3.076, 1.776, 2.826], [4.614, 4.44, 2.826], [6.152, 1.776, 2.826], [7.69, 4.44, 2.826], [3.076, 1.777, 4.725], [4.615, 4.438, 4.725], [6.15, 1.775, 4.725], [7.689, 4.439, 4.726], [4.61, 0.887, 5.357], [6.154, 3.549, 5.358], [1.538, 0.888, 5.35], [3.077, 3.554, 5.358], [1.538, 0.888, 7.238], [4.608, 0.894, 7.252], [3.083, 3.553, 7.253], [6.149, 3.544, 7.253], [4.613, 2.663, 7.872], [6.152, 0.015, 7.867], [3.062, -0.007, 7.867], [1.55, 2.655, 7.867], [3.078, 5.325, 9.764], [7.684, 2.664, 9.766], [3.076, 0.004, 9.764], [4.613, 2.664, 9.793], [6.174, 3.515, 10.393], [4.569, 0.887, 10.398], [3.095, 3.591, 10.394], [1.538, 0.888, 10.525], [2.56, 2.567, 12.466], [5.59, 4.5, 12.472], [5.743, 0.911, 12.466], [6.666, 2.684, 13.966], [3.631, 0.885, 13.972], [3.592, 4.413, 13.968], [7.706, 4.436, 15.204], [4.63, 2.661, 15.213], [1.552, 0.886, 15.219], [6.658, 2.681, 18.814], [3.583, 4.46, 18.814], [3.58, 0.908, 18.814], [7.682, 4.459, 20.167], [1.53, 0.908, 20.172], [4.607, 2.684, 20.17], [5.633, 0.906, 21.534], [2.556, 2.683, 21.534], [5.633, 4.459, 21.535]]}}], "run_times": ["structure search with the learned potential PET-MAD (91 atoms): 386 s on 16 vCPUs (AMD EPYC).", "r²SCAN relaxation in our DFT code (91 atoms): 185 s on 16 vCPUs (AMD EPYC).", "r²SCAN single point in our DFT code (91 atoms): 164 s on 16 vCPUs (AMD EPYC)."]}